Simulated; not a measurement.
{"material": "amorphous SiO₂/largely crystalline HfO₂ with an oxide layer of 50% Bi and 50% La", "family": "dipole layers between amorphous silica and largely crystalline hafnia", "design": {"dopant": "La", "codopant": "Bi", "share": 50}, "added_cations_1e14_per_cm2": {"Bi": 3.63, "La": 3.63}, "method": "Learned potentials made this structure. NEP89 quenched the two films, and PET-MAD relaxed them, and then, with every mass set to 25 u, melted the middle of the stack at 5000 K, held it at 3200 K for 4.5 ps, cooled it to 1400 K in 9 ps and then to 100 K, and relaxed it. r²SCAN at 500 eV (PAW, Γ point, dipole correction) then relaxed it for up to 12 steps, towards 0.12 eV/Å. Atoms tagged 0 stayed where the potentials put them, and those tagged 2 moved as one body. The undoped stacks' and crystalline oxides' values were calculated beforehand in the DFT code, with the same PAW files. A threshold shift is the vacuum step of a blank, which is the same stack with a layer of HfO₂, less this stack's.", "check_against_measurements": "This method missed its check: for six elements, differences between mean shifts were 0.32 V off, where 0.25 was allowed and predicting no change gives 0.44. That supports a large change's direction, and not its size. The other quantities are unchecked. No measured shift was compared for Bi.", "limits": "There is no silicon channel, gate metal or fixed charge, and the layer was put at the interface by hand. The potentials have no explicit long-range electrostatics. PET-MAD's energies favour large dipoles more than r²SCAN's do, so it probably exaggerates differences between layers. The slab's free faces can set its gap. The melt's height is fixed by an assumed volume for each oxide, which the added thickness mostly repeats.", "note": "This is one small glass. Its step scatters from glass to glass by 0.6 to 1.2 V, depending on the layer, so only the mean of many is a prediction. A state's shares are as the DFT code divides it among the atoms, and another division would give other shares.", "zero_of_the_shifts": "The blank only adds HfO₂ to HfO₂, which should shift nothing, yet its vacuum step lies 0.26 ± 0.05 V from that of the stack with no layer, for an unknown cause. So the zero of these shifts is unsure by about that much, and those from the blank were mostly more negative than the measured ones.", "threshold_shift_of_all_cells_V": {"mean": -0.727, "standard_error": 0.077, "cells": 128, "mean_from_the_stack_with_no_layer": -0.463}, "r2SCAN": {"vacuum_step_hafnia_less_silica_eV": -0.184, "slab_gap_eV": 3.754, "highest_filled_state_shares": {"O": 0.95, "Si": 0.0, "Hf": 0.04, "Bi": 0.0, "La": 0.0}, "lowest_empty_state_shares": {"O": 0.47, "Si": 0.03, "Hf": 0.06, "Bi": 0.34, "La": 0.11}, "threshold_shift_V": -1.336, "largest_force_left_eV_per_angstrom": 0.046, "dopants": {"Bi": {"effective_coordination_number": 3.83, "oxygen_bond_angstrom": 2.177, "share_of_its_oxygens_on_Si": 0.0, "share_of_its_oxygens_on_Hf": 0.83}, "La": {"effective_coordination_number": 4.98, "oxygen_bond_angstrom": 2.353, "share_of_its_oxygens_on_Si": 0.39, "share_of_its_oxygens_on_Hf": 0.56}}, "Si_O_Si_bridges": 43, "oxygens_on_one_Si": 10, "O_O_bonds": 0}, "structure_from_the_learned_potentials": {"cell_angstrom": [10.5, 10.5, 30.0], "elements": "O Si O Si O O O Si O O Si Si O O Si Si O Si O Si O O O O O O Si O O Si Si O Si O O O O O O O O O Si O Si Si Si Si O O O O O O O O Si Si O O O O Si Si O O Si O O O O Si O O Hf O Hf O O O O O O O Hf Hf O Hf O O O O O O O O O O O Hf O Hf O O O Hf Hf O Hf O Hf O O O O Hf O O O O O Hf Hf Hf O Hf O Hf O O O O O Hf Hf O Hf Hf Hf O Hf O Hf O O O O Bi La O Bi O O O La O Bi La O O La O O Bi", "tags": "10011010111001110001011000111001110010000001100101111000100010110011111012112111111111122212211122222221211122212221212122211111222121122221112211111111111111111111", "positions_angstrom": [[5.173, 0.98, 12.254], [8.084, 5.656, 6.834], [2.458, 1.23, 8.031], [1.041, 1.28, 12.385], [4.299, 6.015, 10.104], [4.621, 7.228, 5.74], [2.393, 3.181, 10.078], [8.967, 0.831, 7.419], [4.139, 6.99, 12.439], [5.749, 7.984, 10.651], [2.866, 3.515, 11.585], [7.81, 8.662, 7.036], [7.625, 8.585, 8.669], [8.535, 7.306, 10.785], [2.505, 6.557, 12.324], [6.539, 9.11, 9.779], [8.011, 5.58, 8.463], [2.859, 3.557, 6.002], [8.404, 7.239, 6.508], [8.61, 8.737, 11.599], [5.014, 1.647, 7.477], [8.683, 8.624, 13.198], [8.561, 4.295, 13.364], [6.356, 9.006, 6.404], [0.539, 3.223, 8.199], [4.599, 8.04, 8.203], [5.599, 2.328, 11.486], [8.733, 4.796, 10.777], [6.461, 5.633, 11.879], [5.016, 5.669, 6.154], [3.93, 6.607, 8.629], [7.423, 9.719, 11.008], [1.249, 7.391, 9.483], [7.073, 9.022, 15.905], [9.648, 1.973, 6.47], [4.716, 5.544, 7.731], [0.997, 0.874, 10.775], [10.43, 6.488, 9.187], [6.643, 5.344, 6.07], [5.637, 10.237, 8.993], [2.336, 6.854, 8.387], [2.965, 3.714, 7.613], [6.07, 1.26, 8.624], [6.974, 3.023, 11.99], [5.254, 6.579, 11.292], [10.417, 3.417, 6.68], [4.815, 8.59, 6.674], [9.802, 3.323, 13.97], [9.85, 0.458, 8.713], [9.924, 9.536, 11.143], [9.521, 7.021, 15.927], [2.312, 2.306, 12.521], [1.843, 7.23, 10.984], [3.967, 4.629, 5.407], [7.546, 1.38, 7.977], [0.984, 8.976, 9.279], [3.175, 7.427, 17.125], [3.644, 0.997, 6.889], [3.87, 9.921, 6.458], [9.304, 4.615, 6.45], [4.469, 3.477, 11.701], [1.226, 3.705, 5.698], [8.93, 6.075, 9.762], [7.686, 4.481, 11.988], [8.76, 9.914, 6.631], [3.258, 1.998, 5.642], [0.185, 10.245, 9.909], [1.392, 0.329, 17.005], [5.852, 2.182, 9.898], [10.212, 2.094, 12.901], [1.504, 0.002, 13.291], [2.073, 2.758, 8.565], [4.893, 3.266, 17.077], [3.202, 9.037, 22.772], [10.29, 1.485, 16.938], [10.3, 7.918, 18.878], [1.45, 7.922, 23.057], [1.377, 5.182, 20.808], [9.868, 10.414, 18.474], [4.637, 8.083, 16.888], [7.488, 7.258, 18.51], [8.548, 5.382, 20.635], [1.198, 3.054, 17.006], [4.517, 0.049, 15.31], [3.32, 0.924, 20.438], [3.048, 6.548, 20.474], [4.918, 10.375, 20.729], [10.201, 0.009, 24.16], [8.45, 4.107, 24.586], [4.948, 4.106, 24.593], [2.388, 4.953, 12.125], [8.452, 1.301, 24.535], [1.453, 9.361, 24.584], [4.796, 2.474, 20.906], [1.861, 8.291, 16.551], [1.552, 10.418, 20.037], [10.2, 9.037, 22.771], [8.449, 9.359, 24.586], [4.95, 6.55, 24.536], [3.202, 5.257, 24.162], [10.198, 1.26, 22.575], [3.202, 0.006, 24.163], [1.447, 6.551, 24.529], [10.222, 2.362, 18.868], [1.446, 1.302, 24.532], [10.136, 1.095, 20.46], [10.302, 6.416, 20.396], [8.527, 2.364, 20.943], [6.701, 0.007, 24.162], [3.203, 3.787, 22.771], [8.449, 2.671, 23.06], [8.469, 10.38, 20.657], [6.696, 3.788, 22.772], [3.202, 1.26, 22.58], [4.951, 9.358, 24.589], [1.476, 3.747, 19.351], [6.695, 6.511, 22.58], [1.437, 7.706, 20.974], [6.698, 9.038, 22.77], [6.916, 1.179, 16.388], [10.2, 6.509, 22.576], [8.449, 7.922, 23.06], [6.699, 5.256, 24.164], [1.254, 9.24, 18.404], [6.131, 4.958, 19.527], [8.503, 9.007, 19.16], [4.944, 7.299, 20.853], [5.515, 9.894, 17.075], [1.453, 4.109, 24.586], [3.202, 6.51, 22.578], [4.954, 1.301, 24.538], [3.032, 2.364, 18.899], [8.452, 6.548, 24.53], [4.876, 3.498, 19.101], [6.822, 6.551, 20.437], [10.202, 3.785, 22.771], [4.95, 7.92, 23.061], [1.452, 2.671, 23.058], [10.201, 5.257, 24.159], [0.046, 5.106, 18.678], [6.633, 0.865, 20.452], [9.624, 10.415, 15.659], [4.95, 2.67, 23.063], [6.699, 1.262, 22.578], [7.652, 4.457, 16.822], [2.99, 5.924, 16.652], [6.756, 9.956, 18.746], [7.799, 0.083, 14.695], [0.257, 8.617, 14.592], [3.324, 4.868, 19.345], [3.131, 1.698, 16.74], [2.786, 7.711, 18.745], [9.297, 2.554, 15.342], [1.368, 2.403, 20.917], [0.807, 5.358, 16.24], [1.834, 7.214, 13.611], [6.486, 3.16, 15.709], [8.309, 3.831, 19.029], [6.535, 2.239, 19.023], [3.965, 0.192, 18.124], [3.868, 10.009, 13.343], [0.51, 4.29, 14.298], [8.455, 7.848, 20.879], [7.497, 6.791, 16.365]]}, "structure_after_r2SCAN": {"cell_angstrom": [10.5, 10.5, 30.0], "elements": "O Si O Si O O O Si O O Si Si O O Si Si O Si O Si O O O O O O Si O O Si Si O Si O O O O O O O O O Si O Si Si Si Si O O O O O O O O Si Si O O O O Si Si O O Si O O O O Si O O Hf O Hf O O O O O O O Hf Hf O Hf O O O O O O O O O O O Hf O Hf O O O Hf Hf O Hf O Hf O O O O Hf O O O O O Hf Hf Hf O Hf O Hf O O O O O Hf Hf O Hf Hf Hf O Hf O Hf O O O O Bi La O Bi O O O La O Bi La O O La O O Bi", "tags": "10011010111001110001011000111001110010000001100101111000100010110011111012112111111111122212211122222221211122212221212122211111222121122221112211111111111111111111", "positions_angstrom": [[5.195, 0.962, 12.109], [8.084, 5.656, 6.834], [2.458, 1.23, 8.031], [0.995, 1.343, 12.294], [4.305, 6.037, 10.097], [4.621, 7.228, 5.74], [2.41, 3.201, 10.058], [8.967, 0.831, 7.419], [4.099, 7.035, 12.43], [5.735, 8.029, 10.666], [2.866, 3.541, 11.568], [7.81, 8.662, 7.036], [7.625, 8.585, 8.669], [8.525, 7.328, 10.742], [2.466, 6.577, 12.32], [6.537, 9.123, 9.769], [8.011, 5.58, 8.463], [2.859, 3.557, 6.002], [8.404, 7.239, 6.508], [8.588, 8.762, 11.541], [5.014, 1.647, 7.477], [8.538, 8.648, 13.124], [8.508, 4.396, 13.279], [6.356, 9.006, 6.404], [0.539, 3.223, 8.199], [4.599, 8.04, 8.203], [5.591, 2.347, 11.426], [8.716, 4.806, 10.729], [6.429, 5.672, 11.855], [5.016, 5.669, 6.154], [3.93, 6.607, 8.629], [7.448, 9.777, 10.934], [1.248, 7.393, 9.477], [6.934, 9.231, 15.573], [9.648, 1.973, 6.47], [4.716, 5.544, 7.731], [1.005, 0.909, 10.693], [10.43, 6.488, 9.187], [6.643, 5.344, 6.07], [5.637, 10.237, 8.993], [2.336, 6.854, 8.387], [2.965, 3.714, 7.613], [6.07, 1.26, 8.624], [6.968, 3.046, 11.92], [5.222, 6.623, 11.296], [10.417, 3.417, 6.68], [4.815, 8.59, 6.674], [9.761, 3.402, 13.781], [9.85, 0.458, 8.713], [9.939, 9.545, 11.149], [9.393, 7.13, 15.642], [2.272, 2.344, 12.482], [1.852, 7.265, 10.967], [3.967, 4.629, 5.407], [7.546, 1.38, 7.977], [0.984, 8.976, 9.279], [3.078, 7.624, 16.782], [3.644, 0.997, 6.889], [3.87, 9.921, 6.458], [9.304, 4.615, 6.45], [4.466, 3.487, 11.703], [1.226, 3.705, 5.698], [8.93, 6.09, 9.746], [7.643, 4.518, 11.917], [8.76, 9.914, 6.631], [3.258, 1.998, 5.642], [0.187, 10.246, 9.898], [1.272, 0.472, 16.706], [5.827, 2.25, 9.833], [10.133, 2.141, 12.725], [1.427, 0.053, 13.177], [2.073, 2.758, 8.565], [4.674, 3.458, 16.67], [3.018, 9.24, 22.367], [10.18, 1.627, 16.669], [10.135, 8.111, 18.492], [1.266, 8.126, 22.652], [1.192, 5.379, 20.423], [9.73, 10.613, 18.16], [4.518, 8.3, 16.499], [7.311, 7.481, 18.09], [8.36, 5.581, 20.216], [1.088, 3.24, 16.715], [4.418, 0.247, 14.996], [3.189, 1.122, 20.053], [2.877, 6.728, 20.094], [4.788, 10.593, 20.355], [10.016, 0.213, 23.755], [8.265, 4.311, 24.181], [4.764, 4.31, 24.189], [2.404, 4.986, 12.071], [8.268, 1.505, 24.13], [1.268, 9.565, 24.179], [4.639, 2.693, 20.506], [1.745, 8.463, 16.236], [1.412, 10.623, 19.702], [10.015, 9.241, 22.366], [8.265, 9.563, 24.181], [4.765, 6.754, 24.132], [3.017, 5.46, 23.757], [10.013, 1.464, 22.171], [3.018, 0.21, 23.758], [1.263, 6.755, 24.124], [10.046, 2.57, 18.517], [1.262, 1.506, 24.128], [9.957, 1.292, 20.092], [10.121, 6.595, 19.992], [8.323, 2.553, 20.53], [6.516, 0.211, 23.758], [3.018, 3.991, 22.366], [8.264, 2.875, 22.655], [8.311, 10.563, 20.301], [6.512, 3.992, 22.368], [3.018, 1.464, 22.175], [4.766, 9.562, 24.185], [1.316, 3.929, 18.976], [6.51, 6.714, 22.176], [1.261, 7.912, 20.546], [6.513, 9.242, 22.365], [6.75, 1.376, 16.025], [10.016, 6.713, 22.171], [8.264, 8.126, 22.655], [6.514, 5.46, 23.759], [1.135, 9.399, 18.128], [5.962, 5.175, 19.08], [8.346, 9.203, 18.79], [4.766, 7.488, 20.461], [5.388, 10.115, 16.756], [1.269, 4.313, 24.181], [3.017, 6.714, 22.174], [4.769, 1.505, 24.134], [2.885, 2.555, 18.522], [8.267, 6.752, 24.125], [4.714, 3.707, 18.702], [6.635, 6.752, 20.025], [10.017, 3.989, 22.366], [4.766, 8.124, 22.656], [1.268, 2.875, 22.654], [10.017, 5.461, 23.754], [-0.122, 5.302, 18.286], [6.498, 1.097, 20.062], [9.472, 10.578, 15.386], [4.765, 2.874, 22.658], [6.514, 1.466, 22.174], [7.376, 4.669, 16.406], [2.918, 6.115, 16.326], [6.628, 10.19, 18.385], [7.675, 0.275, 14.376], [0.124, 8.775, 14.414], [3.154, 5.054, 18.981], [2.969, 1.887, 16.372], [2.701, 7.922, 18.391], [9.216, 2.7, 15.147], [1.188, 2.609, 20.531], [0.747, 5.535, 15.896], [1.731, 7.196, 13.577], [6.258, 3.334, 15.315], [8.145, 4.045, 18.596], [6.364, 2.452, 18.603], [3.833, 0.394, 17.776], [3.793, 10.004, 13.144], [0.512, 4.327, 14.007], [8.262, 8.04, 20.476], [7.336, 6.987, 15.954]]}, "run_times": ["melt and quench of 2 cells with the learned potential PET-MAD, 64 runs (164 atoms): 2,328 to 7,603 s each on 4 vCPUs (AMD EPYC, Intel Xeon).", "r²SCAN relaxation, 128 runs (164 atoms): 131 to 1,027 s each on 16 vCPUs (AMD EPYC, Intel Xeon).", "HSE06 single point, 4 runs (164 atoms): 417 to 1,067 s each on 16 vCPUs (AMD EPYC, Intel Xeon)."]}